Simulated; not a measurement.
{"formula": "C8H7BrO3", "space_group": "C2/c", "property": "Bader charges", "method": {"name": "r²SCAN+rVV10, with Bader's analysis of the density", "program": "our DFT code", "known_error": "In our tests on over 100 crystals, our DFT code's and VASP's mean charges of an element differed by 0.01 e in the median, and by about 0.3 e at most, in perchlorates, where our DFT code's match a calculation with all the electrons."}, "notes": ["Sites are numbered by element in the order of the structure's list, and are given only where an element's atoms differ by 0.05 e or more.", "A Bader charge is not an oxidation state: in a salt it's usually smaller, and in an alloy it also counts how the atoms share the space.", "Our own script averages the atoms' charges, and gives any maximum of the density on a bond between two like atoms of a non-metal or metalloid to those atoms.", "The remaining notes are on the crystal's structure and ground state.", "In a crystal of molecules, the gap in r²SCAN+rVV10 was typically 35 to 45% narrower than by G₀W₀ in our tests."], "structure": {"cell": {"a": 28.527, "b": 3.834, "c": 16.662, "beta": 119.65}, "sites": [["C", "8f", 0.0157, 0.1745, 0.3909], ["C", "8f", 0.0718, 0.4017, 0.1667], ["C", "8f", 0.1168, 0.3129, 0.822], ["C", "8f", 0.1174, 0.4154, 0.7417], ["C", "8f", 0.1608, 0.1438, 0.8913], ["C", "8f", 0.1633, 0.344, 0.733], ["C", "8f", 0.2064, 0.0764, 0.8833], ["C", "8f", 0.2076, 0.1755, 0.8047], ["H", "8f", 0.0042, 0.0543, 0.9159], ["H", "8f", 0.037, 0.3558, 0.4482], ["H", "8f", 0.0405, 0.104, 0.3608], ["H", "8f", 0.0817, 0.3699, 0.8285], ["H", "8f", 0.132, 0.4442, 0.1158], ["H", "8f", 0.2411, 0.0549, 0.4383], ["H", "8f", 0.243, 0.1252, 0.7984], ["O", "8f", 0.0312, 0.3418, 0.1827], ["O", "8f", 0.0705, 0.3102, 0.0948], ["O", "8f", 0.1662, 0.4364, 0.6582], ["Br", "8f", 0.1599, 0.0103, 0.4987]], "relaxed_in": "r²SCAN+rVV10", "starting_structure": "a measured one from the Crystallography Open Database"}, "values": {"mean_charges_e": {"C": 0.32, "H": 0.16, "O": -1.2, "Br": -0.07}, "charges_of_unlike_sites_e": {"C1": 0.41, "C2": 1.59, "C3": 0.02, "C4": 0.0, "C5": -0.1, "C6": 0.6, "C7": 0.01, "C8": 0.0, "H1": 0.07, "H2": 0.08, "H3": 0.06, "H4": 0.09, "H5": 0.64, "H6": 0.09, "H7": 0.11, "O1": -1.16, "O2": -1.23, "O3": -1.21}, "mean_basin_volumes_Å3": {"C": 9.3, "H": 5.7, "O": 16.3, "Br": 33.6}}, "ground_state": {"method": "r²SCAN+rVV10", "program": "our DFT code", "energy_above_hull_meV_per_atom": 242, "magnetic_order": "none"}, "notes_on_the_results": {"notes": ["The remaining notes are on the crystal's structure and ground state.", "Its volume ends 7% smaller than in the measured structure from which it began. The calculation leaves out thermal and zero-point expansion."]}, "run_times": {"this_property": ["Our DFT code, r²SCAN+rVV10 single point with Bader charges (76 atoms, 60 k-points): 58 s on 16 vCPUs (Intel Xeon)."]}}